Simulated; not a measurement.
{"material": "amorphous In₅₃Al₂₁Zn₁₆Sn₁₀ oxide", "nominal_atomic_percent": {"Al": 8.5, "In": 21.46, "O": 59.51, "Sn": 4.05, "Zn": 6.48}, "how_its_cells_were_made": "The learned potential PET-MAD-S 1.6 cooled 6 melts of about 100 atoms (starting temperature 3000 to 3600 K) at 65 to 79 K/ps, with its pressure corrected to DFT's, to 45% of their starting temperature, and then to 300 K in a few ps. VASP, in r²SCAN+rVV10 without spin, then relaxed each glass's atoms and volume at 0 K. Springs kept the hot anions from pairing. So fast a quench leaves more disorder than a real glass has, and the composition may really crystallise or unmix.", "cells": 6, "density": {"method": "The volume that VASP's r²SCAN+rVV10 gave after the learned potential's quench.", "known_error": "It was 4% from the measured density (root mean square) in 45 oxide glasses and dense films.", "g_per_cm3": 6.04}, "thermal_conductivity": {"method": "Calculated by the harmonic theory of Allen and Feldman, in r²SCAN+rVV10 without spin, by our plane-wave PAW DFT code. That relaxed each cell's atoms again at its volume, to 0.003 eV/Å, and found its force constants by perturbation theory, at 500 eV and Γ. They were interpolated to 4×4×4 wavevectors, with the long-ranged forces of the Born charges. A mode's diffusivity sums its couplings to the others by the heat flux, and we gave that sum's delta function a Gaussian's standard deviation of 1.1 meV, which is four spacings of the lower half of the modes. The modes have Bose–Einstein statistics, and the structure is frozen at every temperature. Anharmonicity, the long free paths of sound waves, any electrons' heat and a film's interfaces are left out.", "known_error": "It usually reads low, and it failed its check on films. For about 55 bulk oxide glasses at room temperature, it gave a median 0.8 of the measured value, and 0.65 to 1.1 for eight in ten. About a quarter of those were measured as diffusivities, which we multiplied by our own heat capacities. For 19 oxide and nitride films the median was 0.8 too, but that range was 0.5 to 1.6, and it predicted the changes between one laboratory's films no better than assuming none. In–Zn and In–Ga–Zn oxides read 0.45 to 0.75, and no oxide of Hf or Zr could be checked. Other temperatures are nearly unchecked, and the cold values can be much lower still, as Si₃N₄'s was at 100 K.", "numerical_tests": "In tests on three to fourteen oxide cells each, other k-points, a higher cutoff or HSE06 moved the value at 300 K by under 2%. Twice the atoms moved Al₂O₃'s by 2%, and SiO₂'s by −1 ± 8%. VASP's force constants, with our own sum, agreed within 3% in two cells.", "cautions": ["Some of these results are doubtful; see the notes after them."], "at_300_k_w_per_m_k": 0.784, "its_standard_error_over_the_cells": 0.02, "by_cell_at_300_k_w_per_m_k": {"1": 0.751, "2": 0.782, "3": 0.823, "4": 0.758, "5": 0.839, "6": 0.752}, "thermal_diffusivity_at_300_k_mm2_per_s": 0.311, "by_temperature_w_per_m_k": {"100 K": 0.423, "150 K": 0.564, "200 K": 0.665, "250 K": 0.735, "300 K": 0.784, "400 K": 0.844, "500 K": 0.877, "600 K": 0.896}, "notes_on_the_results": {"cautions": ["In cell 2, some interpolated modes away from Γ are imaginary, and are left out."]}}, "minimum_thermal_conductivity": {"method": "Cahill and Pohl's formula, for comparison, with the speeds of sound from Voigt's averages of VASP's r²SCAN+rVV10 elastic constants. For those a learned potential proposed how the ions follow a strain.", "known_error": "For about 75 oxides and nitrides, the value at 300 K was a median 1.0 times the measured one, and 0.7 to 1.6 for eight in ten. Such cells' Young's moduli average about a fifth under the measured ones, so the speeds are probably a tenth low.", "longitudinal_and_transverse_speeds_km_per_s": [5.25, 2.65], "at_300_k_w_per_m_k": 0.97, "at_high_temperature_w_per_m_k": 1.1}, "thermodynamics": {"method": "Our harmonic sums over the same r²SCAN+rVV10 modes of our DFT code, at constant volume.", "known_error": "They weren't checked against measurements. They leave out anharmonicity, expansion, the glass transition and the configurational entropy.", "heat_capacity_j_per_g_k": {"100 K": 0.178, "150 K": 0.263, "200 K": 0.33, "250 K": 0.38, "300 K": 0.417, "400 K": 0.464, "500 K": 0.491, "600 K": 0.507}, "vibrational_entropy_at_300_k_j_per_k_and_mole_of_atoms": 20.4, "zero_point_energy_mev_per_atom": 66.9}, "vibrations": {"method": "Our sums over the same harmonic r²SCAN+rVV10 modes and Allen–Feldman diffusivities of our DFT code, with the cells pooled. A participation ratio is 1 where all atoms share a mode's energy equally.", "known_error": "They weren't checked against measurements. In four cells of various glasses, VASP's wavenumbers agreed within about 5 cm⁻¹ (root mean square). So small a cell describes the lowest band poorly, and overstates a localised mode's participation ratio.", "columns": ["per cent of the modes", "their mean diffusivity in mm²/s", "per cent of the conductivity at 300 K", "their mean participation ratio at Γ", "per cent of the infrared intensity at Γ, by the Born charges of every cell"], "by_wavenumber_per_cm": {"0 to 50": [1.6, 0.893, 6.2, 0.15, 0.3], "50 to 100": [8.4, 0.466, 16.3, 0.25, 1.1], "100 to 150": [11.0, 0.402, 18.1, 0.28, 2.3], "150 to 200": [9.3, 0.365, 13.5, 0.34, 4.2], "200 to 250": [7.8, 0.289, 8.7, 0.37, 5.2], "250 to 300": [6.6, 0.223, 5.5, 0.36, 6.1], "300 to 350": [7.0, 0.226, 5.5, 0.33, 8.3], "350 to 400": [6.7, 0.228, 5.0, 0.32, 9.8], "400 to 450": [6.6, 0.262, 5.2, 0.31, 12.8], "450 to 500": [6.8, 0.265, 5.0, 0.3, 12.6], "500 to 550": [6.3, 0.25, 4.0, 0.27, 9.4], "550 to 600": [5.6, 0.23, 3.0, 0.25, 7.1], "600 to 650": [5.1, 0.185, 2.0, 0.2, 6.1], "650 to 700": [4.1, 0.145, 1.1, 0.15, 4.5], "700 to 750": [3.1, 0.086, 0.5, 0.09, 2.5], "750 to 800": [2.2, 0.082, 0.3, 0.07, 3.9], "800 to 850": [1.2, 0.082, 0.1, 0.05, 2.5], "850 to 900": [0.4, 0.056, 0.0, 0.03, 0.9], "900 to 950": [0.2, 0.017, 0.0, 0.02, 0.4]}}, "dielectric_response": {"method": "Perturbation theory in r²SCAN+rVV10 by our DFT code, on a shifted 2×2×2 mesh, with the ions' part from the harmonic modes at Γ. One soft mode can dominate that part in a cell, so these are medians over every cell.", "known_error": "These weren't themselves checked against measurements. In 356 oxide cells both constants were a median 2% above those of a method in VASP, whose static constant erred by about 25% against measured oxides. That one was 1.6 to 1.8 times too high for five of nine films with much La or Zr, and only 0.4 to 0.6 of the four highest measured constants, those of Nb₂O₅, SrTa₂O₆, LaLuO₃ and a bismuth borate.", "electronic_dielectric_constant": 4.08, "static_dielectric_constant": 14.7, "mean_born_charges_e": {"Al": 2.84, "In": 3.24, "O": -2.08, "Sn": 3.98, "Zn": 2.15}}, "run_times": ["r²SCAN+rVV10 relaxation, perturbation theory with a field and Allen–Feldman sums in our DFT code, 6 runs (99 to 101 atoms): 476 to 683 s each on 16 vCPUs (AMD EPYC)."]}